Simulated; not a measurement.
{"formula": "Sr2CoPdO5", "space_group": "Cmc2_1", "property": "refractive index and optical absorption", "method": {"name": "r²SCAN+U by independent particles, moved to HSE06's gap, without excitons, local fields, phonons or spin–orbit coupling", "program": "dft", "known_error": "We have no test on magnets, and in our tests on 54 other crystals with direct gaps over 1.2 eV, it missed the refractive index measured below the gap by 3% on average."}, "notes": ["HSE06 can hold up moments and open a false gap in a compound that is really a metal, as many with one d electron or a mixed valence are.", "The onsets share the error of HSE06's gap. In our tests on 44 magnetic insulators of 3d metals, HSE06 missed the measured gap, mostly an edge of absorption, by 0.7 eV on average, and was usually too wide.", "The remaining notes are on the crystal's structure and ground state.", "In our tests on oxides, the gap in r²SCAN with a U missed measured ones by 0.5 eV on average, and was about as often too wide as too narrow.", "r²SCAN+U can choose the wrong magnetic order, or give one to a crystal that really has none."], "caution": "Some of these results are doubtful; see the notes after them.", "structure": {"cell": {"a": 3.278, "b": 14.107, "c": 10.098}, "sites": [["Sr", "4a", 0, 0.1084, 0], ["Sr", "4a", 0, 0.1309, 0.3896], ["Co", "4a", 0, 0.4683, 0.2247], ["Pd", "4a", 0, 0.2157, 0.6747], ["O", "4a", 0, 0.0722, 0.646], ["O", "4a", 0, 0.2791, 0.0493], ["O", "4a", 0, 0.3012, 0.299], ["O", "4a", 0, 0.3632, 0.6909], ["O", "4a", 0, 0.5002, 0.4056]], "relaxed_in": "r²SCAN+U (U = 2.3 eV on Co)", "starting_structure": "a calculated one from the Alexandria database"}, "values": {"refractive_index_at_long_wavelengths": 2.52, "electronic_permittivity": 6.36, "refractive_index_at_589_nm": 2.9, "refractive_index_at_589_nm_by_polarisation": {"along a": 3.0, "along b": 3.21, "along c": 2.46}, "birefringence_at_long_wavelengths": 0.392, "birefringence_at_589_nm": 0.748, "abbe_number": null, "onset_of_direct_absorption_at_1_per_μm_eV": 1.52, "onset_above_band_gap_eV": 0.26, "onset_of_direct_absorption_at_10_per_μm_eV": 2.32, "direct_absorption_at_589_nm_per_μm": 8.0, "efficiency_of_an_ideal_solar_cell_0.5_μm_thick_by_direct_absorption_percent": 25.3}, "ground_state": {"method": "r²SCAN+U", "program": "dft", "energy_above_hull_meV_per_atom": 94, "magnetic_order": "antiferromagnetic"}, "notes_on_the_results": {"notes": ["Every transition is moved up by 0.83 eV, which makes the least direct gap 1.27 eV, as in HSE06. That is also its band gap, to within 0.02 eV.", "The transition across r²SCAN+U's least direct gap is forbidden or nearly so: its Kane energy 2|p|²/m is under 0.01 eV. No transition at that point up to 3.0 eV higher has a mean Kane energy of 1 eV.", "Some polarisation reaches 1 per μm at 1.35 eV, and at 1.71 eV all of them do, a spread of 0.35 eV. By axis, it is first reached at 1.35 eV along a, 1.56 eV along b and 1.47 eV along c. In between, the strongest absorption falls back to 1.2 per μm, at 1.49 eV.", "Up to 8 eV, the mean ε₂, smoothed by 0.1 eV, has peaks of 5.5 at 3.0 eV, 6.9 at 4.2 eV and 3.8 at 5.8 eV.", "Light of 589 nm lies above the direct gap, so the index there is the real part of a complex one, which we haven't tested and which can change fast with the wavelength. The mean index rises by 0.1024 from 656 to 486 nm, for an Abbe number of 18.5, which doesn't count, since the crystal absorbs at or near those wavelengths.", "Sunlight (AM1.5G) offers 37.1 mA/cm² above the band gap of 1.26 eV, of which a film 500 nm thick on a mirror, with no reflection at its front, absorbs 28.7. With only the radiative loss of a perfect absorber with that gap, a film's efficiency would be 25.3%. That is as uncertain as the absorption near the edge.", "The shift exceeds the gap that it corrects, so the strength of the absorption near the edge is uncertain. Where that absorption is strong, the index is uncertain too, even at long wavelengths. In a magnet one shift for all transitions is crude, and those within an ion's own shell, which colour many such crystals, are missing. Its magnetic order, with its orbitals, has less symmetry than the given structure, and so adds to any difference between polarisations. Domains, or warmth, would average that part out.", "The order of its spins splits polarisations that the given structure makes alike, so the spread of the onsets is unsure, and the birefringence may owe something to that order."]}, "run_times": {"this_property": ["HSE06 single point with band energies (36 atoms, 20 k-points, bands at 8 k-points, spin-polarised): 92 s on 32 vCPUs (AMD EPYC).", "r²SCAN+U single point with independent-particle optics (36 atoms, 90 k-points, 353 bands, k·p interpolation between the k-points, spin-polarised): 6.2 min on 16 vCPUs (AMD EPYC).", "r²SCAN+U single point with independent-particle optics (36 atoms, 90 k-points, 1 k-point for the optics, 121 empty bands, spin-polarised): 2.9 min on 16 vCPUs (AMD EPYC).", "Together these used 3.2 vCPU-hours."]}}